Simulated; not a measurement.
{"formula": "MgGeO3", "space_group": "Pbca", "property": "point defect", "of": {"defect": "interstitial Mg"}, "method": {"name": "r²SCAN supercell at one k-point, searched from several starting structures in PBEsol, corrected for its size, and set against HSE06's band edges", "program": "VASP 6.6.1, with our DFT code for the band edges and the permittivity, and pydefect 0.10.1 for the correction", "known_error": "This sort of defect wasn't checked systematically, but donors' levels deeper than 0.1 eV were 0.4 eV from measured ones on average, and anion vacancies' 0.6 eV; formation energies were 0.5 eV off for Schottky and Frenkel pairs, nearly all in halides, and a like calculation of neutral oxygen vacancies was 0.8 eV off."}, "notes": ["Charges from +2 to 0 were calculated, in a supercell of 160 atoms whose images lie 10.4 Å apart. There, at one mean-value k-point, away from Γ, VASP relaxed seven defect structures with PBEsol, and then, with r²SCAN, the best at each charge that the defect held. A relaxation stops, often at its first step in the second functional, once it is predicted to gain under 4 meV more in the first or 8 meV in the second, and that gain is counted. One that runs out of steps may have up to 50 meV left. The size correction (after Kumagai and Oba) uses a static permittivity of 7.6 to 8.0 by axis.", "Only its likeliest places were calculated, so a lower one may have been missed. Only the nearest neighbours are listed, so longer bonds may be left out. HSE06 often makes so wide a gap too narrow, by a few tenths of an eV or, in the widest, by over 2 eV, so levels may lie further from one edge or both than is given, and one just inside the true gap may be missed. The edges' error also passes into the formation energies of charged states, and of those with a shallow or localised carrier.", "The remaining notes are on the crystal's structure and ground state.", "A real form can lie above another if it is made at high pressure or temperature. DFT can also misrank two forms, as r²SCAN puts rutile above anatase, and hcp Co above bcc.", "The gap in r²SCAN is typically 20 to 30% too narrow, by our tests."], "caution": "Some of these results are doubtful; see the notes after them.", "structure": {"cell": {"a": 5.344, "b": 18.852, "c": 8.947}, "sites": [["Mg", "8c", 0.1506, 0.1233, 0.1569], ["Mg", "8c", 0.1583, 0.1222, 0.5115], ["Ge", "8c", 0.0406, 0.7293, 0.6547], ["Ge", "8c", 0.1939, 0.0278, 0.8398], ["O", "8c", 0.0195, 0.6791, 0.1596], ["O", "8c", 0.0335, 0.6871, 0.4853], ["O", "8c", 0.1283, 0.5557, 0.678], ["O", "8c", 0.1616, 0.1931, 0.7085], ["O", "8c", 0.1696, 0.5696, 0.988], ["O", "8c", 0.184, 0.5647, 0.3379]], "relaxed_in": "r²SCAN", "starting_structure": "a calculated one from the Materials Project"}, "values": {"host_band_gap_eV": 4.99, "stable_charges": null, "transition_levels": [{"charges": "+2/+1", "above_valence_band_eV": null, "below_conduction_band_eV": null}, {"charges": "+1/0", "above_valence_band_eV": null, "below_conduction_band_eV": null}], "formation_energy_with_fermi_level_at_valence_band_top_eV": {"+2": -3.78, "+1": null, "0": 4.24}, "formation_energy_with_fermi_level_in_mid_gap_eV": 1.22, "growth_for_these_energies": {"favours_the_defect": "most", "chemical_potentials_from_elements_at_0_K_eV": {"Mg": -3.51}, "in_equilibrium_with": ["elemental Ge", "solid Mg₂GeO₄ from the Materials Project"]}, "opposite_growth": {"chemical_potentials_from_elements_at_0_K_eV": {"Mg": -5.17}, "in_equilibrium_with": ["O₂ gas at 1000 K and 1 bar", "solid GeO₂ from the Materials Project"], "adds_to_formation_energy_eV": 1.66}, "unpaired_electrons": {"+2": 0, "+1": 1, "0": 0}}, "ground_state": {"method": "r²SCAN", "program": "our DFT code", "energy_above_hull_meV_per_atom": 6, "magnetic_order": "none"}, "notes_on_the_results": {"notes": ["Aligned by the mean electrostatic potential, HSE06's valence-band top lies 0.84 eV below r²SCAN's, and its conduction-band bottom 0.31 eV above r²SCAN's, whose gap is 3.84 eV with the supercell's settings. Unless it is said below, a deep level stays put while those edges move, so its depth changes by that edge's shift.", "The charges' crossing (+2/0) lies 4.01 eV above the valence-band top.", "At a charge of +2, it has 6 O at 2.04 to 2.17 Å. At a charge of 0, it has 5 O at 1.92 to 2.16 Å, and one Ge atom has moved 1.2 Å away from it. At a charge of +1 the defect has the localised electron. 37% of its orbital is on one Ge, with 47% in all on three O nearby. The Ge's 4 bonds to O, of 1.71 to 1.84 Å, lengthen by between 0.07 and 0.21 Å. The Ge moves 0.35 Å relative to those neighbours.", "From its element at 0 K, whatever else that would form, it costs 3.51 eV less.", "The following capture's numbers are only for information, and aren't settled, since the energy of one of its two charges isn't. At a charge of +1 the defect can capture a hole from the valence-band top, which frees 3.88 eV. The atoms then move, by 3.9 amu^½ Å in mass-weighted distance, and give 2.00 eV to phonons, so the emission peaks at 1.88 eV. Of that relaxation, 0.24 eV is the correction for the cell's size, mostly for the ions' polarisation beyond it. The motion and its forces are only those within the cell. By the forces that set off that motion, the phonons' mean energy is 58 meV, and so the Huang–Rhys factor is 35. That makes the band 0.80 eV wide at half its height in the cold, and 0.89 eV at 300 K. The two states' parabolas cross 0.44 eV up, which is the classical barrier to capture without light. Any error in HSE06's gap passes into these energies.", "No run was made at a negative charge, since the search stops where PBEsol shows no level of the defect's own for more electrons, so such a state isn't ruled out.", "At a charge of +1 the electron is loosely trapped. In our tests such ones came out up to 1.1 eV deeper than in HSE06, so that charge's energy and levels aren't settled.", "These numbers aren't settled, and are only for information. The charges that came out stable are +2, +1 and 0. With the Fermi level at the valence-band top, the formation energy came out at 0.10 eV at a charge of +1. A localised carrier's energy is from an orbital of the distorted cell without it, and moves with its band edge from r²SCAN to HSE06. Counted from the valence-band top, the runs put the level (+2/+1) at 3.88 eV and the level (+1/0) at 4.14 eV.", "O₂ is taken as no richer than at 1000 K and 1 bar, and all else is at 0 K. With the Fermi level less than 1.89 eV above the valence-band top its energy is below zero, so it would form until it had pushed the Fermi level back.", "The remaining notes are on the crystal's structure and ground state.", "The crystal lies 6 meV per atom above another structure of this formula, a measured one (COD 9000963) in space group C2/c."]}, "run_times": {"this_property": ["Our DFT code, r²SCAN single point (80 atoms, 12 k-points): 13 s on 16 vCPUs (AMD EPYC).", "Our DFT code, HSE06 single point (80 atoms, 8 k-points): 3.9 min on 32 vCPUs (AMD EPYC).", "Our DFT code, r²SCAN single point with band energies (80 atoms, 24 k-points, bands at 4 k-points): 32 s on 16 vCPUs (AMD EPYC).", "Our DFT code, r²SCAN DFPT Γ-point phonons, permittivity and Born charges with their ground state (80 atoms, 12 k-points, further k-points of its own for the field's response): 18 min on 16 vCPUs (Intel Xeon).", "pydefect, finite-size charge corrections, 14 runs: 2 to 5 s each on 4 vCPUs, summing to 46 s.", "Its runs, timed or not, include those on the perfect crystal, and any on an element, but not those behind its hull of competing phases."]}}